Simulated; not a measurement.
{"formula": "Rb2CuVS4", "space_group": "Fddd", "property": "lattice thermal conductivity", "of": {"temperature_K": 600}, "method": {"name": "the phonons' Boltzmann equation with three-phonon, four-phonon and isotope scattering, and wave-like tunnelling between branches, on forces from r²SCAN+rVV10", "program": "The DFT code, phono3py 4.13 and FourPhonon 1.3, with our own scripts for the force constants", "known_error": "In our test of r²SCAN near 300 K on 7 crystals with such strongly damped phonons, it was typically a factor of 1.4 from the measured value, and mostly too low."}, "notes": ["The conductivity is a mean over directions, for the perfect lattice as it is at 0 K, whether or not that survives to this temperature.", "The force constants were fitted to the forces in 86 randomly displaced supercells, with Born charges found by perturbation theory with r²SCAN.", "The strongest bonds set the cubic forces' share, which says little of a loosely held atom.", "The carriers' medians are weighted by the heat that each mode carries, and that of the free path needn't be the product of the other two. These medians follow whichever modes still carry the heat, so more scattering can raise them.", "The carriers' speed along a direction is only its part that way, and the figures that name no direction are of the mean.", "Branches are counted from the lowest at each wavevector.", "The phonons' mesh has 540 wavevectors, and a listed mode's share of the heat is that of all its equivalent wavevectors together. The modes nearest Γ also stand for the longer waves that the mesh misses, so their shares, and those of the lowest frequencies, depend on the mesh. The four-phonon rates are sampled at random, so the lifetime and share of a mode that is scattered mostly that way can be far off.", "Tunnelling between branches is in the conductivity, and is left out of the shares of the heat and of the medians.", "Wavevectors q are in the reciprocal axes of the conventional cell.", "The remaining notes are on the crystal's structure and ground state.", "r²SCAN+rVV10 puts Cu's and Ag's filled d levels too high, so such a compound's gap is typically 0.6 to 1.1 eV too narrow, and can close."], "caution": "Some of these results are doubtful; see the notes after them.", "structure": {"origin_choice": 2, "cell": {"a": 5.405, "b": 13.221, "c": 23.186}, "sites": [["Rb", "16g", 0.125, 0.125, 0.4462], ["Cu", "8a", 0.125, 0.125, 0.125], ["V", "8b", 0.125, 0.125, 0.625], ["S", "32h", 0.1073, 0.2801, 0.9286]], "relaxed_in": "r²SCAN+rVV10", "starting_structure": "a measured one from the Crystallography Open Database"}, "values": {"conductivity_W_per_m_K": 0.65, "conductivity_by_axis_W_per_m_K": {"a": 1.1, "b": 0.47, "c": 0.34}, "isotopically_pure_conductivity_W_per_m_K": 0.65, "conductivity_in_100_nm_grains_W_per_m_K": 0.61, "conductivity_by_axis_within_one_100_nm_grain_W_per_m_K": {"a": 1.1, "b": 0.41, "c": 0.3}, "frequency_below_which_heat_is_carried_in_100_nm_grains_cm-1": {"50%": 44, "90%": 153}, "percent_of_heat_by_the_lowest_three_branches_in_100_nm_grains": 46, "lattice_thermal_diffusivity_mm2_per_s": 0.42, "isochoric_heat_capacity_MJ_per_m3_K": 1.56, "heat_carriers": {"median_free_path_nm": 4.1, "median_speed_km_per_s": 1.9, "median_lifetime_ps": 2.2, "percent_of_heat_capacity_that_carries_half_the_heat": 2.0}, "heat_carriers_along_the_best_direction": {"median_speed_km_per_s": 1.9, "median_lifetime_ps": 1.3, "percent_of_heat_capacity_that_carries_half_the_heat": 2.3}, "heat_carriers_along_the_worst_direction": {"median_speed_km_per_s": 1.2, "median_lifetime_ps": 6.2, "percent_of_heat_capacity_that_carries_half_the_heat": 0.18}, "frequency_below_which_heat_is_carried_cm-1": {"50%": 40, "90%": 153}, "percent_of_heat_by_frequency_cm-1": {"0 to 20": 20, "20 to 40": 30, "40 to 60": 14, "60 to 80": 6, "80 to 100": 4, "100 to 120": 4, "120 to 140": 7, "140 to 160": 7, "160 to 180": 3, "over 180": 5}, "percent_of_heat_by_branch": {"1": 21, "2": 15, "3": 14, "4": 8, "5": 5, "6": 1, "7 to 48": 36}, "modes_that_carry_the_most_heat": [{"branch": 3, "at": "q = (0, 1/5, 0)", "equivalent_wavevectors": 2, "frequency_cm-1": 16, "speed_km_per_s": 3.0, "lifetime_ps": 25, "percent_of_heat": 2.9}, {"branch": 3, "at": "q = (1/9, 0, 0)", "equivalent_wavevectors": 2, "frequency_cm-1": 34, "speed_km_per_s": 4.6, "lifetime_ps": 4.7, "percent_of_heat": 1.8}, {"branch": 4, "at": "q = (1/9, 1/5, 0)", "equivalent_wavevectors": 4, "frequency_cm-1": 38, "speed_km_per_s": 4.3, "lifetime_ps": 3.5, "percent_of_heat": 1.7}, {"branch": 4, "at": "q = (1/9, 1/5, 1/3)", "equivalent_wavevectors": 8, "frequency_cm-1": 39, "speed_km_per_s": 3.6, "lifetime_ps": 2.7, "percent_of_heat": 1.6}, {"branch": 3, "at": "q = (0, 0, 1/3)", "equivalent_wavevectors": 2, "frequency_cm-1": 15, "speed_km_per_s": 3.2, "lifetime_ps": 13, "percent_of_heat": 1.5}, {"branch": 3, "at": "q = (0, 1/5, 1/3)", "equivalent_wavevectors": 4, "frequency_cm-1": 20, "speed_km_per_s": 2.6, "lifetime_ps": 10.0, "percent_of_heat": 1.4}, {"branch": 3, "at": "q = (1/9, 0, 1/3)", "equivalent_wavevectors": 4, "frequency_cm-1": 34, "speed_km_per_s": 3.5, "lifetime_ps": 4.1, "percent_of_heat": 1.4}, {"branch": 1, "at": "q = (1/9, 0, 1/3)", "equivalent_wavevectors": 4, "frequency_cm-1": 17, "speed_km_per_s": 2.5, "lifetime_ps": 7.5, "percent_of_heat": 1.3}], "heat_capacity_weighted_anharmonic_linewidth_percent_of_frequency": 7.1, "that_linewidth_without_four_phonon_scattering_percent": 4.1, "cubic_forces_at_classical_thermal_displacements_percent_of_harmonic": 28, "four_phonon_percent_of_heat_carrying_phonons_scattering": 23, "tunnelling_percent_of_conductivity": 26}, "ground_state": {"method": "r²SCAN+rVV10", "program": "dft", "energy_above_hull_meV_per_atom": 0, "magnetic_order": "none"}, "notes_on_the_results": {"notes": ["The conductivity would be 29% higher without four-phonon scattering, and unchanged in the relaxation-time approximation.", "Our own correction for the longest sound waves, which phono3py's mesh samples poorly, gives 7% of the conductivity.", "The grains' walls are taken to scatter every phonon. The conductivity in grains includes 0.17 W/(m K) of tunnelling, which was calculated again with the walls' scattering added to the modes' widths. The values by axis within one grain include tunnelling.", "Tunnelling isn't calculated again for the mean values without four-phonon scattering and with one isotope of each element, but is held at 0.17 W/(m K).", "By the fitted force constants, the lowest optical mode at Γ is 25 cm⁻¹, moving the atoms mostly along a, with 48% of its kinetic energy on Rb, 30% on S and 12% on Cu; and the lowest mode of the waves that double the cell, at the zone-boundary point q = (0, 0, 1), is 14 cm⁻¹, with 40% of its kinetic energy on Rb, 32% on S, 16% on Cu and 13% on V. Under 40 cm⁻¹ the fit can be off by tens of cm⁻¹, and can hide a weak instability. A mode can be low because its atoms are heavy, so these shares needn't show which atom is held most loosely.", "At 600 K its phonons are strongly damped. Heat then also shifts their frequencies, which is left out, and can change the value by a third or more.", "A separate calculation of its harmonic spectrum, by frozen waves, found no imaginary mode at its own wavevectors."]}, "run_times": {"this_property": ["Drawing of randomly displaced supercells: 2 s on 4 vCPUs (AMD EPYC).", "r²SCAN+rVV10 single point, 90 runs: from 10 s (48 atoms, 6 k-points) to 36 s (80 atoms, 2×2×2 k-mesh) on 16 vCPUs (AMD EPYC), summing to 29 min.", "r²SCAN DFPT permittivity and Born charges with their ground state (16 atoms, 40 k-points, further k-points of its own for the field's response): 20 s on 16 vCPUs (AMD EPYC).", "phono3py and FourPhonon, phonon Boltzmann transport with three-phonon scattering and randomly sampled four-phonon processes, after a fit of force constants to given forces (16 atoms, 540 three-phonon q-points): 6.4 min on 16 vCPUs (AMD EPYC).", "Together these used 9.5 vCPU-hours."]}}